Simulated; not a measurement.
{"formula": "Ti3Sn7O20", "space_group": "Cmmm", "property": "point defect", "of": {"defect": "Cr on Sn's site", "site": ["Sn", "4l", 0, 0.5, 0.0995]}, "method": {"name": "r²SCAN supercell at one k-point, searched from several starting structures in PBEsol, relaxed in VASP, given its energies by single points in our DFT code, corrected for its size, and set against HSE06's band edges", "program": "VASP 6.6.1 for the supercells' structures, with our DFT code for their energies, our DFT code for the band edges and the permittivity, and pydefect 0.10.1 for the correction", "known_error": "Twenty-nine levels of Ti to Cu, nearly all in tetrahedral semiconductors, were 0.2 eV from measured ones on average, but both in gaps of over 3.5 eV were 0.8 too high; formation energies were 0.5 eV off for Schottky and Frenkel pairs, nearly all in halides, and a like calculation of neutral oxygen vacancies was 0.8 eV off. All those tests but the oxygen vacancies' had VASP's energies for the supercells, and not our DFT code's. The cells weren't relaxed again in our DFT code, which would usually change the energies only slightly. A capture's relaxation and emission peak are more sensitive to that."}, "notes": ["Where Cr has a partly filled d or f shell, its levels are less sure, since r²SCAN misplaces such a shell.", "The remaining notes are on the crystal's structure and ground state.", "The gap in r²SCAN is typically 20 to 30% too narrow, by our tests."], "caution": "Some of these results are doubtful; see the notes after them.", "values": {"host_band_gap_eV": 3.7, "stable_charges": [2, 1, 0, -1], "transition_levels": [{"charges": "+2/+1", "above_valence_band_eV": 0.53, "below_conduction_band_eV": 3.17}, {"charges": "+1/0", "above_valence_band_eV": 1.21, "below_conduction_band_eV": 2.49}, {"charges": "0/-1", "above_valence_band_eV": 1.71, "below_conduction_band_eV": 1.99}], "formation_energy_with_fermi_level_at_valence_band_top_eV": {"+2": -1.03, "+1": -0.5, "0": 0.72, "-1": 2.43}, "formation_energy_with_fermi_level_in_mid_gap_eV": 0.57, "growth_for_these_energies": {"favours_the_defect": "most", "chemical_potentials_from_elements_at_0_K_eV": {"Cr": -4.44, "Sn": -3.41}, "in_equilibrium_with": ["the phases into which the crystal would decompose, in its place", "O₂ gas at 1000 K and 1 bar", "solid SnO₂ from the Materials Project", "solid Cr₂O₃ from the Materials Project"]}, "unpaired_electrons": {"+2": 0, "+1": 1, "0": 2, "-1": 3}, "capture_of_a_carrier": {"charge_before": 0, "captures": "electron", "zero_phonon_line_eV": 1.99, "relaxation_energy_eV": 0.79, "mean_phonon_energy_meV": 78, "huang_rhys_factor": 10.0, "classical_barrier_to_nonradiative_capture_eV": 0.46, "emission_peak_if_radiative_eV": 1.21, "emission_width_at_300_K_eV": 0.61}}, "structure": {"cell": {"a": 6.657, "b": 6.662, "c": 15.678}, "sites": [["Ti", "2a", 0, 0, 0], ["Ti", "4l", 0, 0.5, 0.2995], ["Sn", "2c", 0.5, 0, 0.5], ["Sn", "4k", 0, 0, 0.1993], ["Sn", "4k", 0, 0, 0.3975], ["Sn", "4l", 0, 0.5, 0.0995], ["O", "4h", 0.1942, 0, 0.5], ["O", "4i", 0, 0.2972, 0], ["O", "8n", 0, 0.3088, 0.2032], ["O", "8n", 0, 0.3092, 0.3955], ["O", "8o", 0.1912, 0, 0.0959], ["O", "8o", 0.2029, 0, 0.2987]], "relaxed_in": "r²SCAN", "starting_structure": "a calculated one from the Materials Project"}, "ground_state": {"method": "r²SCAN", "program": "our DFT code", "energy_above_hull_meV_per_atom": 30, "magnetic_order": "none"}, "notes_on_the_results": {"notes": ["Charges from +2 to −2 were calculated, in a supercell of 120 atoms whose images lie 9.4 Å apart. There, at one mean-value k-point, away from Γ, VASP relaxed 28 defect structures with PBEsol, and then, with r²SCAN, the best at each charge that the defect held. A relaxation stops, often at its first step in the second functional, once it is predicted to gain under 4 meV more in the first or 8 meV in the second, and that gain is counted. One that runs out of steps may have up to 50 meV left. The size correction (after Kumagai and Oba) uses a static permittivity of 20 to 23 by axis. Of three sites it is on the one that is lowest at a charge of +2, by 0.01 and 0.27 eV in PBEsol. Its other charges were started only there, and on another site its levels may differ. Of the four sites that Sn has, only three were calculated.", "Aligned by the mean electrostatic potential, HSE06's valence-band top lies 0.82 eV below r²SCAN's, and its conduction-band bottom 0.52 eV above r²SCAN's, whose gap is 2.37 eV with the supercell's settings. These values leave out spin–orbit coupling, which hardly changes the ground state's gap. Unless it is said below, a deep level stays put while those edges move, so its depth changes by that edge's shift.", "The formation energies and levels are from single points in our DFT code with r²SCAN, at the same k-point, on the structures that VASP relaxed: the perfect cell's and the defect's at charges of +2, +1, 0, −1 and −2. The elements' energies are our DFT code's too, as the chemical potentials are. The structures, the spins, the orbitals that decide which states count and the relaxation that follows a capture are VASP's. So are r²SCAN's own gap and band edges above, and the energy by which the perfect crystal traps a carrier, which therefore compares only roughly with the energies here.", "At a charge of +2, it has 6 O at 1.79 to 1.98 Å, where Sn had 6 O at 2.06 Å. At a charge of +1, with one unpaired electron and 75% of the atoms' spin on one Cr, it has 6 O at 1.77 to 2.08 Å, where Sn had 6 O at 2.06 Å. At a charge of 0, with two unpaired electrons and 89% of the atoms' spin on one Cr, it has 6 O at 1.92 to 1.97 Å, where Sn had 6 O at 2.06 Å. At a charge of −1, with three unpaired electrons and 95% of the atoms' spin on one Cr, it has 6 O at 2.01 Å, where Sn had 6 O at 2.06 Å.", "These energies put the crystal 30 meV per atom above its competing phases of other formulas, which is within the functional's error, so it is taken as level with them, which narrows the chemical potentials' range or fixes them.", "At a charge of 0 the defect can capture an electron from the conduction-band bottom, which frees 1.99 eV. The atoms then move, by 1.1 amu^½ Å in mass-weighted distance, and give 0.79 eV to phonons, so the emission peaks at 1.21 eV. Of that relaxation, 0.27 eV is the correction for the cell's size, mostly for the ions' polarisation beyond it. The motion and its forces are only those within the cell. By the forces that set off that motion, the phonons' mean energy is 78 meV, and so the Huang–Rhys factor is 10. That makes the band 0.58 eV wide at half its height in the cold, and 0.61 eV at 300 K. The two states' parabolas cross 0.46 eV up, which is the classical barrier to capture without light. Any error in HSE06's gap passes into these energies. Stiff modes rule the phonons' mean energy, so the Huang–Rhys factor is a lower bound. This isn't the light of a transition within Cr's own d or f shells, which wasn't calculated. The electron is taken from its band's edge, though by this method it first traps itself in this crystal, by 0.29 eV, which would lower the zero-phonon line by as much. In our tests in GaN, this method's emission peaks were 0.15 to 0.9 eV too low.", "With the Fermi level at the valence-band top, the formation energy is 8.46 eV at a charge of −2. By these runs that charge is never stable, and in a larger cell the defect may not keep it.", "O₂ is taken as no richer than at 1000 K and 1 bar, and all else is at 0 K. With the Fermi level less than 0.51 eV above the valence-band top, or less than 1.28 eV below the conduction-band bottom, its energy is below zero, so it would form until it had pushed the Fermi level back.", "The level (+2/+1) lies inside r²SCAN's own valence band, and would leave the gap if it moved with that edge to HSE06's. Only the nearest neighbours are listed, so longer bonds may be left out. In such a compound of Ti, HSE06's gap may be too wide as well as too narrow, and the levels' depths err with it. The edges' error also passes into the formation energies of charged states, and of those with a shallow or localised carrier."]}, "run_times": {"this_property": ["Our DFT code, r²SCAN single point, 7 runs: from 15 s (30 atoms, 32 k-points) to 5.0 min (120 atoms, 1 k-point, spin-polarised, charged cell) on 4 vCPUs (Intel Xeon), summing to 21 min.", "Our DFT code, HSE06 single point with band energies (30 atoms, 36 k-points, bands at 2 k-points): 78 s on 16 vCPUs (AMD EPYC 9R45).", "Our DFT code, r²SCAN single point with band energies (30 atoms, 50 k-points, bands at 4 k-points): 11 s on 4 vCPUs (AMD EPYC 9R45).", "Our DFT code, r²SCAN DFPT Γ-point phonons, permittivity and Born charges with their ground state (30 atoms, 50 k-points, further k-points of its own for the field's response): 5.3 min on 4 vCPUs (AMD EPYC 9R45).", "pydefect, finite-size charge corrections, 28 runs: 2 to 3 s each on 4 vCPUs (AMD EPYC), summing to 76 s.", "Its runs, timed or not, include those on the perfect crystal, and any on an element, but not those behind its hull of competing phases."]}}